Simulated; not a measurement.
{"formula": "ScZrCo2Al", "space_group": "Imm2", "property": "electric field gradients and quadrupole couplings", "method": {"name": "r²SCAN", "program": "dft", "known_error": "In our tests on 74 crystals, none a known magnet or with a U, 83 quadrupole couplings lay typically 10% from the measured ones, but small ones can be far off, and in four salts with nearly degenerate d orbitals Fe's Mössbauer splittings were mostly 1.6 to 3 times too large."}, "notes": ["The gradients are for atoms at rest. Vzz is the tensor's principal value of largest size. A coupling is the size of eQVzz/h, for the isotope's tabulated quadrupole moment Q (Stone, IAEA, INDC(NDS)-0833, 2021).", "The remaining notes are on the crystal's structure and ground state.", "r²SCAN puts the magnetic metals Cr, Fe and Co too low in energy beside many of their compounds, so one that has been made can seem unstable, most of all where that element is among its competing phases.", "r²SCAN can give a metal moments that are too large, or that the real one lacks, and can choose the wrong order."], "caution": "Some of these results are doubtful; see the notes after them.", "values": {"sites": {"Sc": {"Vzz_1e21_V_per_m2": -1.41, "asymmetry": 0.67, "isotope": "45Sc", "quadrupole_coupling_size_MHz": 7.51, "highest_NQR_line_MHz": 1.53}, "Zr": {"Vzz_1e21_V_per_m2": 4.5, "asymmetry": 0.41, "isotope": "91Zr", "quadrupole_coupling_size_MHz": 19.1, "highest_NQR_line_MHz": 5.57}, "Co": {"Vzz_1e21_V_per_m2": -0.73, "asymmetry": 0.97, "isotope": "59Co", "quadrupole_coupling_size_MHz": 7.39, "highest_NQR_line_MHz": 1.42}, "Al": {"Vzz_1e21_V_per_m2": 3.6, "asymmetry": 0.65, "Vzz_axis": "along c", "isotope": "27Al", "quadrupole_coupling_size_MHz": 12.8, "highest_NQR_line_MHz": 3.58}}}, "structure": {"cell": {"a": 4.129, "b": 5.146, "c": 7.513}, "sites": [["Sc", "2a", 0, 0, 0], ["Zr", "2a", 0, 0, 0.4185], ["Co", "4d", 0, 0.2831, 0.7079], ["Al", "2b", 0, 0.5, 0.2075]], "relaxed_in": "r²SCAN", "starting_structure": "a calculated one from the Open Quantum Materials Database"}, "ground_state": {"method": "r²SCAN", "program": "dft", "energy_above_hull_meV_per_atom": 70, "magnetic_order": "antiferromagnetic", "kind_of_order_is_decided_in_this_method": false}, "notes_on_the_results": {"notes": ["By Löwdin's projections, Al's p orbital along the axis of Vzz holds 0.83 electrons, and the two across it 0.95 each on average. These counts move charge from anions to cations, so they compare only between sites with like neighbours, and to about 0.03 electron. In our tests an imbalance of under 0.2 electron followed the gradient poorly.", "At Sc, Zr and Co, a coarser mesh of k-points may change the gradient by up to a quarter, or by 0.04 × 10²¹ V/m² where it is small.", "The gradients are those of the magnetic state, whose order, uneven filling of the orbitals or slight distortion can give a site a gradient or an asymmetry that the structure's symmetry forbids. Where it makes a site's atoms differ, the largest is given. Vzz runs from −0.73 to −0.55 at Co. An NQR line leaves out the hyperfine field of that order, which would split it.", "Where the asymmetry is near 1, Vzz's sign and axis say little.", "The remaining notes are on the crystal's structure and ground state.", "The magnetic order is undecided, since the lowest states are too close to rank with confidence."]}, "run_times": {"this_property": ["r²SCAN single point with electric field gradients, 2 runs (10 atoms, spin-polarised): 90 s (1,470 k-points) and 2.5 min (2,560 k-points) on 16 vCPUs (AMD EPYC).", "r²SCAN single point (10 atoms, 576 k-points, spin-polarised): 73 s on 16 vCPUs (AMD EPYC).", "Together these used 83 vCPU-minutes."]}}